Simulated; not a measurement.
{"formula": "AuBrF6", "space_group": "P2_1", "property": "effective masses", "method": {"name": "r²SCAN+rVV10 without spin–orbit coupling or phonons, as the bare bands' conductivity masses, averaged over each edge's carriers at 300 K", "program": "The DFT code and BoltzTraP2 26.3.1"}, "notes": ["A carrier's mass is the harmonic mean over directions.", "The distance to the next band is the least at one k-point, among the states within 0.1 eV of the edge.", "A density-of-states mass gives the effective density of states at 300 K, and can lie under the conductivity mass where a band isn't parabolic.", "Coordinates of k are in the reciprocal axes of the conventional cell.", "The remaining notes are on the crystal's structure and ground state.", "In our tests on compounds of Rh, Ir, Pd, Pt or Au with oxygen or a halogen, the gap in r²SCAN+rVV10 was typically 30 to 50% narrower than HSE06's, which may itself be too wide."], "caution": "Some of these results are doubtful; see the notes after them.", "structure": {"cell": {"a": 5.158, "b": 5.658, "c": 8.436, "beta": 99.61}, "sites": [["Au", "2a", 0.2521, 0, 0.4056], ["Br", "2a", 0.0317, 0.9854, 0.8312], ["F", "2a", 0.1743, 0.8181, 0.2033], ["F", "2a", 0.1994, 0.7143, 0.871], ["F", "2a", 0.2069, 0.7257, 0.5302], ["F", "2a", 0.3013, 0.2798, 0.2745], ["F", "2a", 0.3076, 0.1446, 0.9267], ["F", "2a", 0.3293, 0.1866, 0.596]], "relaxed_in": "r²SCAN+rVV10", "starting_structure": "a calculated one from the Materials Project"}, "values": {"electron_mass_mₑ": 11, "electron_masses_by_direction_mₑ": {"along b": 9.0, "at 3° from [101]": 10, "at 24° from [10−1]": 17}, "electron_density_of_states_mass_mₑ": 7.9, "effective_density_of_conduction_states_at_300_K_per_cm3": 5.6e+20, "conduction_bottom_at": "zone-boundary point k = (0, 0, 0.5)", "distance_to_the_next_conduction_band_eV": 0.01, "hole_mass_mₑ": 5.3, "hole_masses_by_direction_mₑ": {"at 2° from c": 3.7, "along b": 5.1, "at 2° from the normal to the bc plane": 10}, "hole_density_of_states_mass_mₑ": 6.9, "effective_density_of_valence_states_at_300_K_per_cm3": 4.6e+20, "valence_top_at": "near k = (0.17, 0, −0.54)", "distance_to_the_next_valence_band_eV": 0.14}, "ground_state": {"method": "r²SCAN+rVV10", "program": "dft", "energy_above_hull_meV_per_atom": 0, "magnetic_order": "none"}, "notes_on_the_results": {"notes": ["The valence band comes within 0.02 eV of its top at the zone-boundary point k = (0, 0, 0.5) too."], "on_the_method": {"known_error": "We have no test on bands as narrow as its electrons' and holes', whose masses depend strongly on the functional, and whose real carriers often hop as small polarons."}}, "run_times": {"this_property": ["r²SCAN+rVV10 single point with band energies, 5 runs (16 atoms, 40 k-points): from 9 s (bands at 67 k-points) to 28 s (bands at 320 k-points) on 16 vCPUs (AMD EPYC), summing to 90 s.", "r²SCAN+rVV10 single point with band energies (16 atoms, 40 k-points, bands at 1 k-point): 13 s on 4 vCPUs (AMD EPYC).", "BoltzTraP2, band interpolation and Boltzmann transport (16 atoms, 6 bands, 334 irreducible k-points): 6 s on 4 vCPUs (AMD EPYC).", "Together these used 25 vCPU-minutes."]}}